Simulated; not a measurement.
{"formula": "AgMg2F5", "space_group": "Cmcm", "property": "spin–orbit splittings at the band edges", "method": {"name": "r²SCAN with spin–orbit coupling", "program": "dft", "known_error": "In our tests on 11 semiconductors with no atom heavier than tellurium, r²SCAN's split-off energies were typically 5% under the measured ones (in Carrier and Wei, arXiv:cond-mat/0403409), while its gaps are usually too narrow, and its spin splittings have had only one test against measurement (Sakano et al., arXiv:1205.3005)."}, "notes": ["The bands, and so the gap, were made self-consistent with spin–orbit coupling, with no atom moved.", "The crystal has an inversion, which with time reversal keeps every level twofold, so no band's spins are split.", "Coordinates of k are in the reciprocal axes of the conventional cell.", "The remaining notes are on the crystal's structure and ground state.", "r²SCAN puts Cu's and Ag's filled d levels too high, so such a compound's gap is typically 1 to 2 eV too narrow, and can close."], "structure": {"cell": {"a": 3.897, "b": 10.141, "c": 10.009}, "sites": [["Ag", "4c", 0, 0.0675, 0.25], ["Mg", "8f", 0, 0.357, 0.0604], ["F", "4c", 0, 0.308, 0.25], ["F", "8f", 0, 0.1759, 0.5348], ["F", "8f", 0, 0.4547, 0.6134]], "relaxed_in": "r²SCAN", "starting_structure": "a calculated one from the Alexandria database"}, "values": {"r²SCAN_gap_without_the_coupling_eV": 2.78, "r²SCAN_gap_with_the_coupling_eV": 2.73, "valence_top_at": "zone-boundary point k = (0, 1, 0)", "conduction_bottom_at": "Γ", "valence_spin_splitting_meV": 0, "valence_spin_splitting_coefficient_α_eV_Å": 0, "conduction_spin_splitting_meV": 0, "conduction_spin_splitting_coefficient_α_eV_Å": 0}, "ground_state": {"method": "r²SCAN", "program": "dft", "energy_above_hull_meV_per_atom": 51, "magnetic_order": "none"}, "notes_on_the_results": {"notes": ["Without the coupling, neither edge is a threefold level that lies clear of the other bands, so no split-off energy is given."]}, "run_times": {"this_property": ["r²SCAN+SOC single point with band energies (16 atoms, 48 k-points, with a search for the band edges over many further k-points): 15 s on 16 vCPUs (AMD EPYC)."]}}